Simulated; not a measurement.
{"film": "amorphous InGaZnO₄ of low density (4.75 g/cm³)", "defect": "an oxygen vacancy", "method": "Plane-wave PAW DFT in VASP 6.6.1, with the potentials In_d, Ga_d_GW, Zn, O and H, at 450 eV, in a periodic amorphous cell of about 72 metal atoms, made self-consistent at the one k-point (¼, ¼, ¼). Each run begins with a rough one in PBEsol, which in a charged cell gives a BRMIX warning, as it starts from neutral atoms. Every run is a single point at a structure that r²SCAN relaxed in our DFT code, in a cell that a learned potential had quenched. A defect's structure is a minimum from a search about one site. It needn't be the lowest there, nor its charge the stable one. The cell has one defect for about 100 O, and a uniform background cancels any charge. Its O are matched to the perfect film's by the least movement, which also names any vacant site, and a distance from the defect is from the nearest of that site and its H. r²SCAN and LAK are meta-GGAs, and HSE06 is a screened hybrid. A shift is a core electron's binding energy, as XPS sees it, less its element's mean in the perfect cell. An initial-state shift has no hole, and is that of the depth of r²SCAN's 1s level, for the metals too. A shift with the hole comes from the cost in total energy of taking an electron from one atom's O 1s, In 3d, Ga 2p or Zn 2p shell and out of the cell, while the valence electrons relax, without spin, and the atoms and the other core electrons are held. That cost less the 1s level's depth is set against its mean over eight O, or two atoms of that metal, drawn at random from the perfect cell, and the difference is added to the initial-state shift. A defect's cell is aligned with the perfect one on the levels of the half of the atoms that lie furthest from the defect. The atoms described are any hydroxyl's O, the nearest metal to any H on metal and, where electrons are trapped, the nearby metal or pair of metals whose spheres gain most s electrons in r²SCAN. Beside an H, those must also match the metals that hold the electrons in our DFT code. If that leaves no O or no metal, the most changed one is added, which is that within 4 Å whose 1s level the defect moves most, up or down. In, Ga and Zn count as bonded to O within 2.65, 2.35 and 2.5 Å, and to H within 2.45, 2.2 and 2.25, and H to O within 1.3.", "film's_making": "The film is modelled by 8 cubic, periodic and stoichiometric cells of 168 atoms, with no surface and no hydrogen of their own. A learned potential cooled each from a melt, at 10 K/ps from 1,900 to 700 K, in a swollen box that it then released, which left it less dense, with wider voids. r²SCAN relaxed the cells to zero pressure, though a cube keeps a shear stress of about 1 GPa, and aged them: it put a vacancy (neutral, and +2) or a proton at each O, or a hydride beside each metal atom, relaxed, undid that and relaxed again, and kept any form that was over 0.04 eV lower with no O–O or metal–metal bond. A wider search can still find lower ones. A sputtered or ALD film isn't made so, and its structure may differ.", "known_errors": "An initial-state shift can have the wrong sign beside a defect: in our first 450 or so defects, r²SCAN's hole added 0.4 to 1.0 eV at a hydroxyl, and took 0.3 to 1.0 eV from a metal with trapped electrons, 0.2 ± 0.1 from a hydride's metal and 0.1 ± 0.2 from an O beside a vacancy. Beside a charged defect that was alone, with no free carriers, the shifts would be roughly 0.2 eV higher for each positive charge and lower for each negative one, which can be 100% of them, and that isn't added. The few drawn atoms leave the zero of the shifts with a hole unsure by about 0.04 eV, or 8% of a shift of 0.5 eV. In five defects' cells, a cutoff of 600 eV or four k-points moved r²SCAN's shifts by at most 0.01 eV, or 2% of their mean size. Between gases, such shifts were within about 5% of those of PySCF with all electrons, though each metal had only two or three gases. No larger cell was tried, and no second code has repeated a film.", "lab_check": "Against hydroxyls' measured O 1s shifts in eight crystalline hydroxides and oxyhydroxides, r²SCAN's were 14% (0.16 eV) off on average, mostly too small, which passes our bar of 25%. LAK's and HSE06's were 12% off. In amorphous InGaZnO₄, ZnGa₂O₄ and ZnAl₂O₄, seven separations of O 1s from a metal's line, less the same in that metal's own oxide, were 92% (0.23 eV) off in r²SCAN, which misses that bar, though the sources themselves scatter by 0.1 to 0.3 eV. The shifts of metal–metal bonds in GaSe and InSe had the right sign and were 33% too small, but are too few for a test. No shift at a vacancy or a hydride was checked.", "series": "XPS shifts: oxygen vacancies in amorphous InGaZnO₄ of low density (4.75 g/cm³)", "cell": {"name": "cell 2, site 110", "atoms_with_no_defect": "In24 Ga24 Zn24 O96", "side_Å": 13.91, "film's_density_g/cm³": 4.75}, "charge": "+2", "metals_about_the_vacant_site_in_the_perfect_film": "InGaZn", "atoms_within_4_Å_of_the_defect_or_described_below,_by_their_numbers_in_this_cell,_xyz_in_Å": "the vacant site: 0.00 0.00 0.00; O 86: 1.55 -0.52 0.47; Zn 53: 1.45 1.27 -0.39; In 14: 0.93 -1.64 -1.24; O 89: 1.24 0.27 -2.21; O 143: -1.32 -1.28 1.99; O 144: -2.48 1.17 0.01; Ga 42: -2.40 0.26 1.58; O 133: 0.41 2.91 0.01; Zn 65: -2.85 0.12 -1.51; O 104: -2.58 -1.72 -0.93; O 124: -1.26 1.21 2.75; O 123: -0.27 -3.23 -0.41; Ga 39: -0.34 -0.32 3.28; Ga 40: 2.40 -1.14 2.00; Zn 69: -1.63 2.91 -0.17; Zn 48: -1.18 -3.20 1.28; O 155: -0.14 -2.43 -2.86; O 102: 1.44 -0.49 3.44; Ga 36: 0.40 1.09 -3.62; O 156: 2.75 2.37 -1.39; Ga 30: -1.68 -2.98 -1.99; O 126: -1.24 1.95 -3.22; O 161: 2.83 -2.05 -1.92", "atoms": [{"line": "O 1s of atom 86", "is": "the most changed O within 4 Å", "neighbours_(and_how_many_O_each_metal_has)": "Ga at 1.86 Å (4 O), Zn at 1.99 Å (4 O), In at 2.13 Å (5 O)", "from_the_defect_Å": 1.7, "in_the_perfect_film": "Ga at 1.83 Å (4 O), In at 2.14 Å (6 O), In at 2.14 Å (5 O)", "moved_from_there_Å": 1.26, "initial-state_shift_in_r²SCAN_eV": 0.58, "of_which_the_change_from_the_perfect_film_eV": 0.77, "shift_with_the_hole_eV": {"r²SCAN": 0.47, "LAK": 0.5, "HSE06": 0.5}}, {"line": "In 3d of atom 14", "is": "the most changed metal within 4 Å", "neighbours": "O at 2.07, 2.10, 2.13, 2.15 and 2.17 Å; nearest metal Ga at 3.02 Å", "from_the_defect_Å": 2.26, "in_the_perfect_film": "O at 2.11, 2.13, 2.13, 2.14, 2.28 and 2.30 Å; nearest metal Zn at 3.05 Å", "moved_from_there_Å": 0.13, "initial-state_shift_in_r²SCAN_eV": 0.49, "of_which_the_change_from_the_perfect_film_eV": 0.54, "shift_with_the_hole_eV": {"r²SCAN": 0.49, "LAK": 0.49, "HSE06": 0.56}}], "other_atoms_within_4_Å": {"columns": "the atom (and its neighbours), its distance from the defect in Å, its initial-state shift in r²SCAN, and the change in that from the perfect film, in eV", "rows": ["Zn 53 (4 O) 1.97 0.39 0.17", "O 89 (In2GaZn) 2.55 0.58 0.44", "O 143 (Ga3Zn) 2.71 0.73 -0.53", "O 144 (GaZn2) 2.74 0.88 0.30", "Ga 42 (4 O) 2.89 0.78 0.34", "O 133 (Zn4) 2.94 0.26 0.32", "Zn 65 (3 O) 3.23 0.88 0.04", "O 104 (GaZn2) 3.24 0.04 0.01", "O 124 (InGa2) 3.26 0.42 0.21", "O 123 (In2GaZn) 3.26 0.76 0.14", "Ga 39 (4 O) 3.31 0.82 0.24", "Ga 40 (4 O) 3.33 0.41 0.48", "Zn 69 (4 O) 3.34 0.14 0.05", "Zn 48 (4 O) 3.65 0.32 -0.11", "O 155 (InGa2) 3.76 0.21 0.41", "O 102 (Ga2Zn) 3.77 0.83 0.22", "Ga 36 (4 O) 3.80 0.22 0.16", "O 156 (InZn2) 3.89 -0.24 0.13", "Ga 30 (5 O, was 4 O) 3.96 0.23 0.18", "O 126 (InGa2) 3.96 0.24 -0.04", "O 161 (In2Ga) 3.99 0.34 0.52"]}, "initial-state_shifts_in_r²SCAN_of_the_cell's_95_O": {"mean_change_from_the_perfect_film_of_the_13_within_4_Å_eV": 0.22, "greatest_eV": {"here": 1.27, "at_the_same_sites_in_the_perfect_film": 1.26}, "number_over_+0.8_eV": {"here": 7, "at_the_same_sites_in_the_perfect_film": 3}}, "rough_addition_to_the_shifts_beside_the_defect_if_it_were_alone,_with_no_background_or_free_carriers,_as_a_point_charge_in_the_film's_calculated_static_permittivity_eV": 0.61, "mean_seconds_for_one_hole_on_16_vCPUs,_with_the_last_two_starting_from_r²SCAN's_orbitals": {"the start in PBEsol": 420, "r²SCAN": 562, "LAK": 788, "HSE06": 3589}, "run_times": ["r²SCAN ground state, with core levels and field gradients, in VASP, 2 runs (167 to 168 atoms): 542 to 849 s each on 16 vCPUs (AMD EPYC, Intel Xeon).", "single points with a core hole in r²SCAN, then LAK, then HSE06, in VASP, 2 runs (167 atoms): 4,688 to 6,036 s each on 16 vCPUs (AMD EPYC).", "LAK ground state, with core levels and field gradients, in VASP (167 atoms): 1,008 s on 16 vCPUs (AMD EPYC).", "HSE06 ground state, with core levels and field gradients, in VASP (167 atoms): 4,502 s on 16 vCPUs (AMD EPYC)."]}